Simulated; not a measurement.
{"formula": "Au3InGe", "space_group": "P2_1/m", "property": "orbital make-up of the electronic states", "method": {"name": "r²SCAN, with Löwdin's projections of the states", "program": "our DFT code", "known_error": "In our tests on 61 crystals, our DFT code and VASP agreed within 0.05 eV on a centre and 1 point on a share nine times in ten, but another choice of orbitals often changes a share by 10 to 60% of itself, and typically moves a centre by 0.1 eV, or by 0.3 for an early metal's d and 0.7 for a metal's p."}, "notes": ["Our DFT code projects the states on free atoms' orbitals, made orthogonal by Löwdin's method, and our own script averages over energy, so counts and shares are approximate.", "A shell's centre is the mean energy of the middle 80% of its filled states, over all its element's atoms, and its marks are the means around their 10% and 90% points. Its count includes its share of the bonds, so a formally empty shell has one too.", "Energies are from the Fermi level, and states are counted down to −12 eV, or −17 for In 5s, In 5p, Ge 4s and Ge 4p. A shell may have gaps between its marks, so its centre is a mean and needn't be a level. Weight in a distant band can pull a mark far out, and the centre too.", "Densities of states are of both spins, and are converged to about 5%, except beside narrow peaks and in dips. Those at the Fermi level are averaged over about 0.1 eV, so beside a steep edge they take in its tail.", "The rest of the states lies in shells that aren't named, such as most elements' outer s, or in no orbital, as between the atoms. Most metals' empty p shells aren't projected on, so their neighbours' counts and shares take in part of that weight.", "These states are calculated without spin–orbit coupling, which would split Au 5d and In 5p."], "structure": {"cell": {"a": 5.047, "b": 7.094, "c": 5.742, "beta": 98.36}, "sites": [["Au", "2e", 0.0275, 0.25, 0.0488], ["Au", "4f", 0.3403, 0.551, 0.2906], ["In", "2e", 0.1365, 0.25, 0.5701], ["Ge", "2e", 0.5464, 0.25, 0.1324]], "relaxed_in": "r²SCAN", "starting_structure": "a calculated one from the Alexandria database"}, "values": {"filled_shells": {"Au 5d": {"electrons_per_atom": 9.6, "centre_eV": -4.84, "lower_mark_eV": -6.4, "upper_mark_eV": -3.2}, "In 5s": {"electrons_per_atom": 1.5, "centre_eV": -5.25, "lower_mark_eV": -8.1, "upper_mark_eV": -1.0}, "In 5p": {"electrons_per_atom": 2.0, "centre_eV": -3.8, "lower_mark_eV": -8.0, "upper_mark_eV": -0.6}, "Ge 4s": {"electrons_per_atom": 1.7, "centre_eV": -8.39, "lower_mark_eV": -10.8, "upper_mark_eV": -2.0}, "Ge 4p": {"electrons_per_atom": 2.7, "centre_eV": -3.79, "lower_mark_eV": -7.3, "upper_mark_eV": -0.6}}, "states_at_the_fermi_level_per_eV_per_atom": 0.35, "mean_states_per_eV_per_atom_in_ranges_from_the_fermi_level": {"−1.5 to 0 eV": 0.35, "−0.3 to 0 eV": 0.36, "0 to 0.3 eV": 0.35, "0 to 1.5 eV": 0.33}, "shares_at_the_fermi_level_percent": {"Ge 4p": 28, "In 5p": 23, "Au 5d": 17, "In 5s": 8, "Ge 4s": 4, "the rest": 20}, "states_at_the_fermi_level_per_eV_per_atom_of_its_element": {"Au 5d": 0.1, "In 5s": 0.14, "In 5p": 0.4, "Ge 4s": 0.079, "Ge 4p": 0.49}}, "ground_state": {"method": "r²SCAN", "program": "our DFT code", "energy_above_hull_meV_per_atom": 97, "magnetic_order": "none"}, "notes_on_the_results": {"notes": ["Within 1.5 eV of the Fermi level the density of states, per eV and atom and averaged over about 0.1 eV, is highest (0.47) at the lower end of that range. Within 1.5 eV of the Fermi level it is lowest (0.28) at +0.95 eV."]}, "run_times": {"this_property": ["Our DFT code, r²SCAN single point with density of states (10 atoms, 210 k-points, 1,560-point k-mesh for the density of states): 68 s on 16 vCPUs (Intel Xeon)."]}}